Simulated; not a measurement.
{"title": "On SnF₄(001), one Sn atom takes 2 OH in exchange for the surface's halide", "sort": "ligand exchange", "process": "A model of a step in thermal atomic layer etching. Materials and reagents are varied systematically, so this pair needn't be a known or workable etch.", "surface": "SnF₄(001). The reacting atom is one of the top Sn atoms, chosen for its low coordination. It starts with 6 F as neighbours, of which 2 F are terminal.", "notation": "Each energy is that of its equation's right side less the left, so it's negative where energy is released. What isn't in square brackets is a gas.", "series": [{"series": "On fluorides and fluorinated surfaces, a metal atom takes 2 OH in exchange for the surface's halide", "what_changes": "the surface", "here": "SnF₄(001)"}, {"series": "On SnF₄(001), one Sn atom takes 2 of an anionic ligand in exchange for the surface's halide", "what_changes": "the ligand", "here": "OH"}, {"series": "On SnF₄(001), one Sn atom takes one OH after another", "what_changes": "their number", "here": 2}], "method": {"slab": "The slab was cut from the crystal, at r²SCAN+rVV10's lattice, as a stoichiometric and nonpolar one whose ending the learned potential PET-MAD chose. Both its sides were relaxed in r²SCAN+rVV10 before its lowest atoms were held. For this record DFT relaxed all but the 40 held atoms of the slab's 150 (Sn₃₀F₁₂₀), in a periodic cell of 12.84 by 12.84 Å at 90° (1.65 nm²) that is 30 Å high.", "dft": "Plane-wave PAW DFT in our DFT code, with a cutoff of 570 eV (around which the plane waves fade out), the Γ point alone, Gaussian smearing of 0.02 eV and a dipole correction. Each gas is one molecule in a box, at the same cutoff. Structures were converged on r²SCAN+rVV10's own forces, to 0.03 eV/Å unless a doubt says otherwise, by our optimiser, in which a learned potential only chooses the next point. Each energy is then a single point with a search for lower electronic states, magnetic ones included. The values in HSE06-D3(BJ), rev-vdW-DF2, RPBE and ωB97M-V are such single points on r²SCAN+rVV10's structures, and not those methods' own minima or saddles. RPBE has no dispersion term, so can put a state that dispersion binds, as it does a large adsorbed molecule, far too high.", "search": "Each changed surface was searched with the potential PET-MAD-S 1.6, learned from r²SCAN without spin, with D3(BJ) added, in 144 to 480 relaxations from random starts, short hot dynamics, ligands placed anew and hops of anions. Only forms in which every ligand is whole and bonded to the reacting atom, and no other metal atom has moved by over 1.6 Å, were counted. Those counts include a deeper search, from new starts and with more moves of anions, for the surface with 2 OH on its Sn atom and 2 F fewer and the surface without its Sn atom and 4 F. The vacancy was also searched without the limit on moves, which gained 0.1 eV at most. More starts were then made from these states' forms and their relatives' (with other ligands, or more or fewer, on this slab or a like one), and most were first relaxed and ranked with a second learned potential. Such a start led DFT to the given form of [the surface with 1 OH on its Sn atom and 1 F fewer]. This record's counts and times leave out that ranking, and the starts that weren't kept. Molecules' shapes and spins were searched with the learned potential OrbMol-v2. DFT relaxed the lowest one or few of each, and its own lowest is given. A lower form may exist.", "crystal": "The bulk crystal is SnF₄ in the space group I4/mmm, relaxed in r²SCAN+rVV10, with a 6×6×7 mesh of k-points."}, "known_errors": ["This sort missed our check against the temperatures at which chlorosilanes and TiCl₄ begin to etch fluoride powders, which tests only an order. Over 17 cases, the energy of an atom's whole removal from one flat face in r²SCAN+rVV10 put 28 of 38 like pairs (74%) in the measured order, where the mark was 75% and chance gives 50%. Those cases rest on seven slabs, and no other ligand or sort of surface was tested.", "A search with twice the effort and another seed led DFT to a form of one of the changed surfaces over 0.1 eV lower in 11 of 46 repeated cases (by up to 1.33 eV). Those repeats were made without any deeper search. On halides, slabs with 1.5 to 2.1 times the atoms changed 12 cases' energies by 0.076 eV on average (2.1% of their mean size), and by at most 0.22. VASP, on the same structures and where it found the same total moments, changed 26 cases' energies by 0.035 eV on average (1.3% of their mean size), and by at most 0.18. A finer k-mesh changed 24 cases' energies by 0.007 eV on average (0.2% of their mean size), and by at most 0.08.", "With two or more ligands on the atom, one search alone can miss a far lower form. ", "Molecules and crystals passed our check of the changes between like cases, against measured or tabulated enthalpies, which include the vibrations that these energies lack. r²SCAN+rVV10's mean errors, with their shares of the enthalpies' mean size, were 0.17 eV (5%) for 19 sublimations of halides, 0.10 eV (9%) for 13 gaseous dimers and adducts, 0.31 eV (33%) for 9 gas reactions that each exchange two to four F for Cl (half of it from InF₃ alone) and 0.33 eV (35%) for 4 reactions that form gaseous acetylacetonates. In the first two groups its values mostly lie above the enthalpies. On r²SCAN+rVV10's structures the four shares were 4, 8, 50 and 52% in HSE06-D3(BJ); 11, 10, 39 and 46% in rev-vdW-DF2; 43, 42, 41 and 53% in RPBE; 4, 5, 35 and 24% in ωB97M-V.", "Energies are electronic ones, extrapolated to no smearing, with no zero-point, thermal or entropy terms and no spin–orbit coupling. They hold for this slab and coverage, and the slab's size wasn't varied for this case.", "These are differences between minima. No barrier was calculated, nor any decomposition of the ligands, and each gas is the one written molecule, though some would condense or form larger ones."], "values": [{"quantity": "energy to take up the last ligand from its acid", "definition": "[the surface with 1 OH on its Sn atom and 1 F fewer] + H₂O → [the surface with 2 OH on its Sn atom and 2 F fewer] + HF", "eV": {"r²SCAN+rVV10": -0.02, "HSE06-D3(BJ)": -0.08, "rev-vdW-DF2": -0.06, "RPBE": 0.05, "ωB97M-V": -0.06}, "agreement": "The 4 methods with dispersion agree on the sign, and span 0.06 eV."}, {"quantity": "energy for the atom to leave with its ligands", "definition": "[the surface with 2 OH on its Sn atom and 2 F fewer] → [the surface without its Sn atom and 4 F] + SnF₂(OH)₂", "eV": {"r²SCAN+rVV10": 5.12, "HSE06-D3(BJ)": 4.63, "rev-vdW-DF2": 3.87, "RPBE": 1.9, "ωB97M-V": 4.89}, "agreement": "The 4 methods with dispersion agree on the sign, and span 1.25 eV, or 24% of r²SCAN+rVV10's value. RPBE, without dispersion, has the same sign as r²SCAN+rVV10."}, {"quantity": "energy for the atom to leave as its plain halide", "definition": "[the starting surface] → [the surface without its Sn atom and 4 F] + SnF₄", "eV": {"r²SCAN+rVV10": 4.56, "HSE06-D3(BJ)": 4.04, "rev-vdW-DF2": 3.28, "RPBE": 1.47, "ωB97M-V": 4.3}, "agreement": "The 4 methods with dispersion agree on the sign, and span 1.28 eV, or 28% of r²SCAN+rVV10's value. RPBE, without dispersion, has the same sign as r²SCAN+rVV10."}, {"quantity": "energy of the whole removal from this site", "definition": "[the starting surface] + 2 H₂O → [the surface without its Sn atom and 4 F] + SnF₂(OH)₂ + 2 HF", "eV": {"r²SCAN+rVV10": 5.03, "HSE06-D3(BJ)": 4.43, "rev-vdW-DF2": 3.69, "RPBE": 1.95, "ωB97M-V": 4.72}, "agreement": "The 4 methods with dispersion agree on the sign, and span 1.34 eV, or 27% of r²SCAN+rVV10's value. RPBE, without dispersion, has the same sign as r²SCAN+rVV10."}, {"quantity": "energy of the whole removal from the bulk crystal", "definition": "[one Sn atom's share of the bulk crystal] + 2 H₂O → SnF₂(OH)₂ + 2 HF", "eV": {"r²SCAN+rVV10": 2.6, "HSE06-D3(BJ)": 2.13, "rev-vdW-DF2": 1.88, "RPBE": 0.77, "ωB97M-V": 2.38}, "agreement": "The 4 methods with dispersion agree on the sign, and span 0.72 eV, or 28% of r²SCAN+rVV10's value. RPBE, without dispersion, has the same sign as r²SCAN+rVV10."}], "states": {"about": "All of these are r²SCAN+rVV10's, unless a key names another method. An atom's number is its place in the cell, and a bonded neighbour is any atom within about 1.3 times the sum of the covalent radii. A slab's gap and edges are those of the whole thin slab at its k-points, surface states and underside included, so they aren't the material's own. Where a molecule has no bound empty level, its LUMO is a state of its box. The dipole is the whole cell's, and is positive where its positive end is on top. Numbers differ from state to state. Positions are those of the reacting atom, its ligands and their bonded neighbours, or of the atoms around a vacancy, with the vacuum along +z.", "each": [{"state": "the starting surface", "formula": "Sn₃₀F₁₂₀", "bonded_neighbours_Å": {"Sn13": "F79 1.87, F80 1.89, F78 2.03, F83 2.03, F117 2.03, F92 2.03"}, "bonds_that_tie_it_to_the_surface_Å": {"Sn13": [2.03, 2.03, 2.03, 2.03]}, "bader_charges_e": {"Sn13": 2.87}, "gap_eV": {"r²SCAN+rVV10": 4.47, "HSE06-D3(BJ)": 5.94}, "band_edges_from_the_vacuum_eV": {"r²SCAN+rVV10": {"highest_filled": -11.32, "lowest_empty": -6.85}, "HSE06-D3(BJ)": {"highest_filled": -12.55, "lowest_empty": -6.61}}, "dipole_e_Å": 0.0, "positions_Å": "Sn13 6.42 0.00 15.54; F78 7.06 1.93 15.56; F79 6.42 0.00 17.41; F80 6.42 0.00 13.65; F83 8.35 -0.64 15.56; F92 5.78 -1.93 15.56; F117 4.49 0.64 15.56"}, {"state": "the surface with 1 OH on its Sn atom and 1 F fewer", "formula": "Sn₃₀HOF₁₁₉", "other_starts_relaxed_by_dft_lie_higher_by_eV": [0.09, 0.09, 0.25], "bonded_neighbours_Å": {"Sn13": "F80 1.89, F79 1.89, F83 2.04, F78 2.04, F92 2.04, O150 2.06"}, "bonds_that_tie_it_to_the_surface_Å": {"Sn13": [2.04, 2.04, 2.04]}, "ligands'_bonds_to_metal_atoms_Å": ["OH: O150–Sn13 2.06, O150–Sn22 2.06"], "rise_from_its_starting_place_Å": 0.02, "bader_charges_e": {"Sn13": 2.83, "O150": -1.25, "sum over the ligands": -0.61}, "gap_eV": {"r²SCAN+rVV10": 4.44, "HSE06-D3(BJ)": 5.8}, "dipole_e_Å": 0.12}, {"state": "the surface with 2 OH on its Sn atom and 2 F fewer", "formula": "Sn₃₀H₂O₂F₁₁₈", "other_starts_relaxed_by_dft_lie_higher_by_eV": [0.02, 0.02, 0.27], "bonded_neighbours_Å": {"Sn13": "F79 1.89, F78 1.91, F90 2.04, F115 2.04, O151 2.07, O149 2.07"}, "bonds_that_tie_it_to_the_surface_Å": {"Sn13": [2.04, 2.04]}, "ligands'_bonds_to_metal_atoms_Å": ["OH: O149–Sn4 2.06, O149–Sn13 2.07", "OH: O151–Sn10 2.06, O151–Sn13 2.07"], "rise_from_its_starting_place_Å": 0.04, "bader_charges_e": {"Sn13": 2.8, "O149": -1.25, "O151": -1.25, "sum over the ligands": -1.23}, "gap_eV": {"r²SCAN+rVV10": 4.4, "HSE06-D3(BJ)": 5.75}, "band_edges_from_the_vacuum_eV": {"r²SCAN+rVV10": {"highest_filled": -11.0, "lowest_empty": -6.59}, "HSE06-D3(BJ)": {"highest_filled": -12.11, "lowest_empty": -6.35}}, "dipole_e_Å": 0.23, "positions_Å": "Sn4 10.26 -1.29 15.56; Sn10 7.70 3.84 15.56; Sn13 6.45 0.01 15.58; F78 6.24 -0.09 17.48; F79 6.55 0.06 13.69; F90 5.74 -1.90 15.49; F115 4.49 0.59 15.49; O149 8.33 -0.72 16.00; H150 8.31 -0.80 16.98; O151 6.98 1.97 16.00; H152 6.89 2.00 16.98"}, {"state": "H₂O", "formula": "H₂O", "bonded_neighbours_Å": {"H1": "O2 0.96"}, "bader_charges_e": {"H1": 0.57, "O2": -1.14}}, {"state": "HF", "formula": "HF", "bonded_neighbours_Å": {"H1": "F2 0.92"}, "bader_charges_e": {"H1": 0.72, "F2": -0.72}}, {"state": "the surface without its Sn atom and 4 F", "formula": "Sn₂₉F₁₁₆", "other_starts_relaxed_by_dft_lie_higher_by_eV": [0.0, 0.07, 0.16], "bonded_neighbours_Å": {"F82": "Sn4 1.90", "F78": "Sn21 1.90", "F77": "Sn10 1.86", "F79": "Sn20 1.90", "Sn21": "F113 1.88, F78 1.90, F114 1.92, F123 2.08, F112 2.10, F143 2.13", "Sn15": "F92 1.86, F93 1.88, F102 2.00, F124 2.01, F91 2.04", "Sn10": "F77 1.86, F70 1.88, F67 2.00, F68 2.01, F69 2.04", "Sn20": "F105 1.89, F79 1.90, F111 2.02, F75 2.03, F99 2.04, F110 2.04"}, "gap_eV": {"r²SCAN+rVV10": 3.42, "HSE06-D3(BJ)": 4.88}, "dipole_e_Å": 0.05, "positions_Å": "Sn10 7.72 16.62 15.20; Sn15 5.11 9.08 15.18; Sn20 5.14 15.41 11.73; Sn21 2.71 14.12 15.61; F77 7.22 15.30 16.40; F78 4.50 13.52 15.63; F79 5.30 15.49 13.62; F82 8.34 12.18 15.63"}, {"state": "SnF₂(OH)₂", "formula": "SnH₂O₂F₂", "bonded_neighbours_Å": {"Sn1": "F3 1.90, F2 1.90, O4 1.93, O6 1.93"}, "bader_charges_e": {"Sn1": 2.58, "F2": -0.71, "F3": -0.71, "O4": -1.17, "O6": -1.17}, "homo_lumo_gap_eV": {"r²SCAN+rVV10": 5.33, "HSE06-D3(BJ)": 6.62}, "positions_Å": "Sn1 8.51 8.19 8.18; F2 8.14 9.27 6.65; F3 8.91 6.46 7.48; O4 10.00 8.98 9.12; H5 10.52 9.55 8.54; O6 6.99 8.02 9.36; H7 6.46 7.24 9.16"}, {"state": "SnF₄", "formula": "SnF₄", "bonded_neighbours_Å": {"Sn1": "F5 1.88, F4 1.88, F2 1.88, F3 1.88"}, "bader_charges_e": {"Sn1": 2.72, "F5": -0.68}}]}, "run_times": ["r²SCAN+rVV10 relaxation in our DFT code, with the learned potential PET-MAD choosing the steps, 18 runs (145 to 152 atoms): 55 to 494 s each on 16 vCPUs (AMD EPYC, AMD EPYC 9755, Intel Xeon).", "r²SCAN+rVV10 single point in our DFT code, with a search for lower electronic states, 18 runs (145 to 152 atoms): 74 to 352 s each on 16 vCPUs (AMD EPYC, AMD EPYC 9755, Intel Xeon, Intel Xeon 6975P-C).", "search for low forms with the learned potential PET-MAD and D3(BJ), 7 runs (145 to 152 atoms): 1,946 to 8,498 s each on 16 vCPUs (AMD EPYC, Intel Xeon).", "search for low forms with the learned potential PET-MAD and D3(BJ) (150 atoms): 3,029 s on 32 vCPUs (AMD EPYC).", "rev-vdW-DF2 single point in our DFT code, with a search for lower electronic states, 5 runs (145 to 152 atoms): 54 to 180 s each on 16 vCPUs (AMD EPYC, AMD EPYC 9755).", "RPBE single point in our DFT code, with a search for lower electronic states, 5 runs (145 to 152 atoms): 41 to 116 s each on 16 vCPUs (AMD EPYC, AMD EPYC 9755).", "HSE06-D3(BJ) single point in our DFT code, with a search for lower electronic states, 2 runs (145 to 150 atoms): 19 to 20 s each on one H200.", "ωB97M-V single point in our DFT code, with a search for lower electronic states, 2 runs (145 to 150 atoms): 34 to 40 s each on one H200.", "HSE06-D3(BJ) single point in our DFT code, with a search for lower electronic states, 2 runs (151 to 152 atoms): 19 to 23 s each on one H100.", "ωB97M-V single point in our DFT code, with a search for lower electronic states, 2 runs (151 to 152 atoms): 44 s each on one H100.", "search for a molecule's low forms with the learned potential OrbMol-v2, 4 runs (2 to 7 atoms): 8 to 20 s each on 8 vCPUs (AMD EPYC).", "r²SCAN+rVV10 relaxation of a molecule in our DFT code, with the learned potential OrbMol-v2 choosing the steps, 4 runs (2 to 7 atoms): 12 to 71 s each on 16 vCPUs (AMD EPYC, Intel Xeon).", "r²SCAN+rVV10 single point of a molecule in our DFT code, with a search for lower electronic states, 4 runs (2 to 7 atoms): 32 to 76 s each on 8 vCPUs (AMD EPYC, Intel Xeon).", "rev-vdW-DF2 single point of a molecule in our DFT code, with a search for lower electronic states, 4 runs (2 to 7 atoms): 18 to 24 s each on 8 vCPUs (AMD EPYC).", "RPBE single point of a molecule in our DFT code, with a search for lower electronic states, 4 runs (2 to 7 atoms): 9 to 24 s each on 8 vCPUs (AMD EPYC).", "HSE06-D3(BJ) single point of a molecule in our DFT code, with a search for lower electronic states, 2 runs (2 to 3 atoms): 19 to 20 s each on 8 vCPUs (AMD EPYC).", "ωB97M-V single point of a molecule in our DFT code, with a search for lower electronic states, 2 runs (2 to 3 atoms): 66 s each on 8 vCPUs (AMD EPYC).", "HSE06-D3(BJ) single point of a molecule in our DFT code, with a search for lower electronic states (7 atoms): 10 s on one H100.", "ωB97M-V single point of a molecule in our DFT code, with a search for lower electronic states (7 atoms): 18 s on one H100.", "HSE06-D3(BJ) single point of a molecule in our DFT code, with a search for lower electronic states (5 atoms): 10 s on one H200.", "ωB97M-V single point of a molecule in our DFT code, with a search for lower electronic states (5 atoms): 13 s on one H200.", "HSE06-D3(BJ) single point in our DFT code, with a search for lower electronic states (145 atoms): 587 s on 16 vCPUs (Intel Xeon 6975P-C).", "ωB97M-V single point in our DFT code, with a search for lower electronic states (145 atoms): 1,337 s on 16 vCPUs (AMD EPYC).", "r²SCAN+rVV10 single point of the bulk crystal in our DFT code, with a search for lower electronic states (5 atoms): 7 s on 16 vCPUs (AMD EPYC).", "rev-vdW-DF2 single point of the bulk crystal in our DFT code, with a search for lower electronic states (5 atoms): 5 s on 16 vCPUs (AMD EPYC).", "RPBE single point of the bulk crystal in our DFT code, with a search for lower electronic states (5 atoms): 6 s on 16 vCPUs (AMD EPYC).", "HSE06-D3(BJ) single point of the bulk crystal in our DFT code, with a search for lower electronic states (5 atoms): 16 s on one H200.", "ωB97M-V single point of the bulk crystal in our DFT code, with a search for lower electronic states (5 atoms): 18 s on one H100."]}